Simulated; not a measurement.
{"formula": "KPbScCl6", "space_group": "P-31c", "property": "relaxed structure and formation energy", "method": {"name": "r²SCAN+rVV10", "program": "dft"}, "notes": ["A learned potential took the relaxation's first steps, and DFT finished it. No distortion of lower symmetry was looked for, except any that an order of spins or orbitals brings, so the crystal may be unstable against one.", "The values with spin–orbit coupling rest on a further run, with no atom moved. All the others leave it out. In our tests on four compounds of Pb, formation energies lay 0.12 eV per atom below measured enthalpies on average without the coupling, and 0.03 below with it.", "The hull is built from a list of measured and predicted phases of these elements, in the same method. Most of those were relaxed by a learned potential and then loosely by DFT, which in a few left the potential's cell as it was.", "In our tests the cohesive energies of 22 transition metals missed by 0.4 eV per atom on average, and a compound carries its elements' errors in proportion.", "Without spin–orbit coupling, which lowers free atoms of Tl, Pb, Bi and Po, the cohesive energy is too high.", "The formation energy is relative to bcc K, fcc Pb, hcp Sc (ferromagnetic in r²SCAN+rVV10, unlike the real metal; the moments lower that metal by about 40 meV per Sc atom) and Cl₂ molecules.", "Our list of phases has no other structure of this formula, so none was compared.", "The gap of a halide in r²SCAN+rVV10 is typically 25 to 35% too narrow, by our tests.", "With spin–orbit coupling a gap in r²SCAN+rVV10 is usually too narrow, so it needn't be nearer the real one than the gap without."], "structure": {"cell": {"a": 7.09, "c": 12.414}, "sites": [["K", "2b", 0, 0, 0], ["Pb", "2c", "1/3", "2/3", 0.25], ["Sc", "2d", "2/3", "1/3", 0.25], ["Cl", "12i", 0.041, 0.3862, 0.6331]], "relaxed_in": "r²SCAN+rVV10", "before_relaxation": {"source": "a calculated one from the Alexandria database", "space_group": "P-31c", "cell": {"a": 7.158, "c": 13.225}, "sites": [["K", "2b", 0, 0, 0], ["Pb", "2c", "1/3", "2/3", 0.25], ["Sc", "2d", "2/3", "1/3", 0.25], ["Cl", "12i", 0.0416, 0.387, 0.6393]]}}, "values": {"formation_energy_eV_per_atom": -2.106, "energy_above_hull_meV_per_atom": 28, "cohesive_energy_eV_per_atom": 3.9, "band_gap_eV": 4.06, "gap_is_direct": true, "least_direct_gap_eV": 4.06, "density_g_per_cm3": 3.1, "volume_Å3_per_atom": 30.03, "magnetic_order": "none", "formation_energy_with_spin_orbit_eV_per_atom": -2.071, "band_gap_with_spin_orbit_eV": 3.88, "least_direct_gap_with_spin_orbit_eV": 3.88, "dimensions_of_bonding": 3, "is_polar": false, "nearest_neighbours_Å": {"Sc–Cl": 2.5, "Pb–Cl": 2.88, "K–Cl": 3.09}, "neighbours": {"K": "6 Cl at 3.09 Å [KCl₆ octahedron, angles 86 to 94°]", "Pb": "6 Cl at 2.88 Å [PbCl₆ octahedron, angles 74 to 97°]", "Sc": "6 Cl at 2.50 Å [ScCl₆ octahedron]", "Cl": "1 Sc at 2.50 Å, 1 Pb at 2.88 Å and 1 K at 3.09 Å"}, "lowest_mixture_of_other_formulas": [{"formula": "K3ScCl6", "space_group": "P2_1/c", "share_of_atoms": 0.37, "formation_energy_eV_per_atom": -2.438, "structure_is_from": "the Materials Project"}, {"formula": "PbCl2", "space_group": "Pnma", "share_of_atoms": 0.333, "formation_energy_eV_per_atom": -1.464, "structure_is_from": "the Materials Project"}, {"formula": "ScCl3", "space_group": "R-3", "share_of_atoms": 0.296, "formation_energy_eV_per_atom": -2.51, "structure_is_from": "the Materials Project"}], "energy_above_that_mixture_meV_per_atom": 28}, "notes_on_the_results": {"notes": ["Through its 6 Cl, Pb shares edges with 3 Sc. Through its 6 Cl, Sc shares edges with 3 Pb. That count leaves out K.", "No moments survive from a start with parallel spins.", "The band gap is direct, at a point near k = (0.38, −0.19, 0.05). The conduction bands are as low at a point near k = (0.28, −0.11, 0.17), to within 0.01 eV. Here k is in the reciprocal axes of the conventional cell."], "on_the_method": {"known_error": "On compounds with a large volume per atom in our tests, it missed measured formation enthalpies by 0.06 eV per atom and volumes by 1.7% on average. Its competing phases and elements may have used any of our builds. Put on one zero, their energies agreed within 0.13 meV per atom in nine of ten, but about one magnetic run in fifty ended in another state."}}, "run_times": {"relaxation_and_ground_state": ["The learned potential PET-MAD, first guess at the structure, which DFT may not use (18 atoms): 10 s on 4 vCPUs (Intel Xeon).", "r²SCAN+rVV10 single point, 3 runs (18 atoms): from 11 s (18 k-points) to 21 s (32 k-points, spin-polarised) on 4 vCPUs, summing to 50 s.", "r²SCAN+rVV10 relaxation (18 atoms, 32 k-points, 6 steps): 8 s on 16 vCPUs (AMD EPYC).", "r²SCAN+rVV10 single point with band energies, 2 runs (18 atoms, 32 k-points): 7 s (bands at 26 k-points) and 7 s (bands at 25 k-points) on 16 vCPUs.", "r²SCAN+rVV10+SOC single point with band energies, 2 runs (18 atoms, 18 k-points): 12 s (with a search for the band edges over many further k-points) and 13 s (bands at 12 k-points) on 16 vCPUs (AMD EPYC).", "Together these used 17 vCPU-minutes."]}}